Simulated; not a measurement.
{"formula": "Nb6WPt", "space_group": "I4/mmm", "property": "plasma frequency and Fermi velocity", "method": {"name": "r²SCAN", "program": "The DFT code and BoltzTraP2 26.3.1", "known_error": "In our tests on 28 metals, its plasma frequencies missed the measured ones by 13% in the median and were mostly too high, most of all in the magnets Fe and FeSn, at 1.7 and 2.6 times the measured."}, "notes": ["BoltzTraP2 interpolated the bands from 851 irreducible k-points. The sums over the Fermi surface are at 300 K, without spin–orbit coupling. The plasma frequency is Drude's, unscreened. All electrons are taken to have one mean free path λ, which isn't calculated. Correlations that make electrons heavier are left out."], "structure": {"cell": {"a": 4.61, "c": 13.058}, "sites": [["Nb", "4e", 0, 0, 0.247], ["Nb", "8g", 0, 0.5, 0.124], ["W", "2a", 0, 0, 0], ["Pt", "2b", 0, 0, 0.5]], "relaxed_in": "r²SCAN", "starting_structure": "a calculated one from the Alexandria database"}, "values": {"plasma_frequency_eV": 4.88, "rms_fermi_velocity_1e5_m_per_s": 4.68, "resistivity_times_mean_free_path_1e-16_ohm_m2": 11.3, "lowest_plasma_frequency_eV": 4.25, "highest_plasma_frequency_eV": 5.17, "resistivity_times_mean_free_path_along_best_axis_1e-16_ohm_m2": 10.1, "resistivity_times_mean_free_path_along_worst_axis_1e-16_ohm_m2": 14.7}, "ground_state": {"method": "r²SCAN", "program": "dft", "energy_above_hull_meV_per_atom": 92, "magnetic_order": "none"}, "notes_on_the_results": {"notes": ["The plasma frequency is 5.17 eV in the ab plane and 4.25 along c, with a root mean square of 4.88. On their own k-mesh, these sums have 0.72 states per eV and atom at the Fermi level.", "The resistivity times λ is 10.1 × 10⁻¹⁶ Ω m² in the ab plane and 14.7 along c, with a harmonic mean of 11.3."]}, "run_times": {"this_property": ["r²SCAN single point with band energies, 2 runs (8 atoms, 288 k-points): 10 s (bands at 153 k-points) and 11 s (bands at 60 k-points) on 4 vCPUs (AMD EPYC).", "r²SCAN single point with band energies, 5 runs (8 atoms, 288 k-points): from 7 s (bands at 338 k-points) to 20 s (bands at 851 k-points) on 16 vCPUs (AMD EPYC), summing to 54 s.", "BoltzTraP2, band interpolation and Boltzmann transport, 4 runs (8 atoms, 8 bands): from 5 s (60 irreducible k-points) to 9 s (851 irreducible k-points) on 4 vCPUs (AMD EPYC), summing to 27 s.", "Together these used 18 vCPU-minutes."]}}